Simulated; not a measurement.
{"formula": "SrZrO3", "space_group": "P4/mbm", "property": "core-level shift in X-ray photoemission", "of": {"line": "O 1s", "reference": "IrO₂, in space group 136"}, "method": {"name": "r²SCAN without spin–orbit coupling, with a core electron taken out of one atom in a supercell of 40 atoms, and the valence electrons relaxed (ΔSCF). Our own script subtracts the reference crystal's result", "program": "VASP 6.6.1, with our DFT code and pydefect 0.10.1 for a charged supercell's images", "known_error": "In our tests on 16 lines of oxides with a gap, 11 shifts were 0.4 to 1.5 eV above the measured ones, by 1.1 on average, and the others, which were Ti's and those of the narrow-gap Bi₂O₂Se, were up to 0.8 below them."}, "notes": ["The hole leaves the supercell charged. The screening part includes a correction of +0.59 eV for its periodic images, with the electrons' permittivity of 4.2 to 4.3 that our DFT code gives in r²SCAN.", "Counted from the valence band's top, as the known error's measurements of such crystals are too, a shift tells as much of that top as of the atom's charge. Counted from the Fermi level, as most spectra are, the line would lie higher by up to that top's real distance from the conduction band. The top is r²SCAN's, whose error differs between kinds of state, so a small shift between two crystals with unlike tops may be the functional's.", "The sites of O are numbered as the structure lists them, and a value without a site is the mean over its atoms.", "A positive shift is a higher binding energy than the reference's. The initial-state part is from the level's depth in the ground state, and the screening part is positive where the hole is screened less well than in the reference. Satellites, vibrations and surfaces are left out.", "The level's depth is from the crystal's own cell, and the screening part from two runs of the supercell with the same settings, with the hole and without. There the hole's atom is a species of its own, and the others may have softer PAW files.", "The reference was calculated at its measured structure.", "The remaining notes are on the crystal's structure and ground state.", "The gap in r²SCAN is typically 20 to 30% too narrow, by our tests."], "values": {"binding_energy_from_the_valence_band_top_eV": 527.64, "binding_energy_shift_eV": -2.36, "initial_state_part_eV": -3.89, "screening_part_eV": 1.54, "binding_energy_from_the_valence_band_top_by_site_eV": {"O1": 527.79, "O2": 527.57}, "binding_energy_shift_by_site_eV": {"O1": -2.21, "O2": -2.43}, "initial_state_part_by_site_eV": {"O1": -3.75, "O2": -3.97}, "screening_part_by_site_eV": {"O1": 1.54, "O2": 1.54}, "counted_from": "the valence band's top", "reference_counted_from": "the Fermi level"}, "structure": {"cell": {"a": 5.775, "c": 4.185}, "sites": [["Sr", "2c", 0, 0.5, 0.5], ["Zr", "2a", 0, 0, 0], ["O", "2b", 0, 0, 0.5], ["O", "4g", 0.1941, 0.6941, 0]], "relaxed_in": "r²SCAN", "starting_structure": "a calculated one from the Open Quantum Materials Database"}, "ground_state": {"method": "r²SCAN", "program": "our DFT code", "energy_above_hull_meV_per_atom": 17, "magnetic_order": "none"}, "notes_on_the_results": {"notes": ["The remaining notes are on the crystal's structure and ground state.", "The crystal's relaxation began in space group Pmc2_1 with 10 atoms in the primitive cell, and ended within 0.03 Å of the higher symmetry of space group P4/mbm.", "The crystal lies 17 meV per atom above another structure of this formula, a measured one (COD 1528398) in space group Pnma."]}, "run_times": {"this_property": ["Our DFT code, r²SCAN DFPT permittivity and Born charges with their ground state (10 atoms, 72 k-points, further k-points of its own for the field's response): 21 s on 16 vCPUs (Intel Xeon).", "pydefect, image-charge correction: 1 s on 4 vCPUs (Intel Xeon).", "Its runs, timed or not, include those on its reference."]}}